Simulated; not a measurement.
{"formula": "TlBr", "space_group": "Pm-3m", "property": "the optical frequencies, with the atoms that move in each", "method": {"name": "lattice dynamics at Γ, starting from the crystal as relaxed in PBEsol", "program": "our DFT code", "run_in": "PBEsol", "as_run": ["Our DFT code calculated the vibrations at Γ by perturbation theory in PBEsol, for the relaxed crystal."], "in_general": "The harmonic frequencies at the zone centre of the primitive cell are calculated in the ground state's own method and magnetic order, for a metal or an insulator. They leave out the longitudinal shift, anharmonicity and the rest of the zone, so they can't show that a crystal is stable. Against 15 or more crystals' measurements, r²SCAN's and HSE06's highest frequency was typically 2 or 3% off, more if soft. Our DFT code gives the force constants, or VASP the forces on displaced atoms, from which our own scripts take them. The scripts impose the crystal's symmetry and the acoustic sum rule, and find the modes."}, "notes": ["Our DFT code calculated the vibrations at Γ by perturbation theory in PBEsol, for the relaxed crystal."], "structure": {"cell": {"a": 3.914}, "sites": [["Tl", "1a", 0, 0, 0], ["Br", "1b", 0.5, 0.5, 0.5]], "relaxed_in": "PBEsol", "starting_structure": "a measured one from the Crystallography Open Database"}, "values": {"lowest_optical_vibration_at_Γ_in_cm⁻¹": 38, "highest_vibration_at_Γ_without_the_longitudinal_shift_in_cm⁻¹": 38}, "notes_on_the_results": {"notes": ["Optical vibrations at Γ in cm⁻¹: 38 (×3). Its kinetic energy is 72% Br and 28% Tl. In a polar crystal these are the transverse frequencies.", "Each element's frequency in cm⁻¹, if one of its atoms moved in every primitive cell, all in step, with the other atoms held, as a root mean square over sites and directions: Tl 20 and Br 32. That leaves out the forces between an atom and its own copies, the nearest 3.9 Å away, so an atom that moved alone could be far faster. The root mean square of all the frequencies at Γ, with the three acoustic ones as zero, is 27 cm⁻¹."]}, "run_times": {"this_calculation": ["Our DFT code, PBEsol DFPT Γ-point phonons with their ground state (2 atoms, 256 k-points): 2 s on 4 vCPUs (Intel Xeon)."]}}